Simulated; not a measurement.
{"material": "amorphous SiO₂/largely crystalline HfO₂ with an oxide layer of 75% Mg and 25% Zr", "family": "dipole layers between amorphous silica and largely crystalline hafnia", "design": {"dopant": "Zr", "codopant": "Mg", "share": 75}, "added_cations_1e14_per_cm2": {"Mg": 5.44, "Zr": 1.81}, "method": "Learned potentials made this structure. NEP89 quenched the two films, and PET-MAD relaxed them, and then, with every mass set to 25 u, melted the middle of the stack at 5000 K, held it at 3200 K for 4.5 ps, cooled it to 1400 K in 9 ps and then to 100 K, and relaxed it. r²SCAN at 500 eV (PAW, Γ point, dipole correction) then relaxed it for up to 12 steps, towards 0.12 eV/Å. Atoms tagged 0 stayed where the potentials put them, and those tagged 2 moved as one body. The undoped stacks' and crystalline oxides' values were calculated beforehand in the DFT code, with the same PAW files. A threshold shift is the vacuum step of a blank, which is the same stack with a layer of HfO₂, less this stack's.", "check_against_measurements": "This method missed its check: for six elements, differences between mean shifts were 0.32 V off, where 0.25 was allowed and predicting no change gives 0.44. That supports a large change's direction, and not its size. The other quantities are unchecked. No measured shift was compared for Zr.", "limits": "There is no silicon channel, gate metal or fixed charge, and the layer was put at the interface by hand. The potentials have no explicit long-range electrostatics. PET-MAD's energies favour large dipoles more than r²SCAN's do, so it probably exaggerates differences between layers. The slab's free faces can set its gap. The melt's height is fixed by an assumed volume for each oxide, which the added thickness mostly repeats.", "note": "This is one small glass. Its step scatters from glass to glass by 0.6 to 1.2 V, depending on the layer, so only the mean of many is a prediction. A state's shares are as the DFT code divides it among the atoms, and another division would give other shares.", "zero_of_the_shifts": "The blank only adds HfO₂ to HfO₂, which should shift nothing, yet its vacuum step lies 0.26 ± 0.05 V from that of the stack with no layer, for an unknown cause. So the zero of these shifts is unsure by about that much, and those from the blank were mostly more negative than the measured ones. This layer's mean shift is negative from the blank and positive from the stack with no layer, so the calculation doesn't show which way it moves a threshold.", "threshold_shift_of_all_cells_V": {"mean": -0.155, "standard_error": 0.074, "cells": 128, "mean_from_the_stack_with_no_layer": 0.11}, "r2SCAN": {"vacuum_step_hafnia_less_silica_eV": -1.44, "slab_gap_eV": 3.915, "highest_filled_state_shares": {"Si": 0.04, "O": 0.94, "Hf": 0.0, "Mg": 0.01, "Zr": 0.0}, "lowest_empty_state_shares": {"Si": 0.0, "O": 0.43, "Hf": 0.55, "Mg": 0.0, "Zr": 0.02}, "threshold_shift_V": -0.477, "largest_force_left_eV_per_angstrom": 0.475, "dopants": {"Mg": {"effective_coordination_number": 4.14, "oxygen_bond_angstrom": 2.008, "share_of_its_oxygens_on_Si": 0.48, "share_of_its_oxygens_on_Hf": 0.76}, "Zr": {"effective_coordination_number": 5.41, "oxygen_bond_angstrom": 2.077, "share_of_its_oxygens_on_Si": 0.25, "share_of_its_oxygens_on_Hf": 0.92}}, "Si_O_Si_bridges": 40, "oxygens_on_one_Si": 16, "O_O_bonds": 0}, "structure_from_the_learned_potentials": {"cell_angstrom": [10.5, 10.5, 28.0], "elements": "Si Si O O Si O Si O O O O O Si O O O Si O O O O Si O O Si O O O O O Si O O O O O O Si O O Si O O O Si O O O O O O Si O Si O O O Si O Si Si O Si Si Si Si Si O Si O Si O O O O Hf O Hf O O Hf O O Hf Hf Hf O Hf Hf O Hf O O O O O O O O Hf Hf O O O Hf Hf O Hf O O O O O Hf O O Hf Hf O O O Hf O O O O O Hf O O O Hf Hf O O O O Hf Hf Hf O O O O Mg Mg O O Zr O Mg O Mg O O O Zr Mg O O O Mg", "tags": "111011001010100101001111001110011000111011100111001000000111101000000110222122221111121121111222212122212212221121122211112111211122212211212121111111111111111111", "positions_angstrom": [[9.859, 8.362, 11.264], [8.631, 1.941, 14.094], [9.35, 7.825, 9.842], [8.092, 8.083, 7.661], [0.19, 2.813, 8.986], [8.734, 8.208, 12.355], [3.524, 4.917, 7.686], [3.116, 3.634, 6.742], [2.606, 8.455, 10.377], [4.098, 6.416, 5.194], [4.441, 3.841, 11.434], [0.769, 2.7, 5.765], [1.478, 8.225, 14.775], [2.774, 8.664, 6.164], [2.64, 6.227, 7.327], [7.496, 1.47, 9.769], [5.498, 5.743, 5.826], [8.623, 3.536, 14.443], [1.29, 6.825, 5.238], [4.812, 10.078, 5.758], [4.631, 9.907, 10.688], [4.911, 3.58, 9.844], [7.769, 0.973, 15.026], [2.207, 0.476, 10.252], [6.309, 0.128, 5.952], [5.06, 5.32, 7.333], [5.535, 8.082, 12.56], [2.879, 6.298, 11.909], [3.706, 4.503, 9.237], [6.863, 2.955, 7.396], [2.055, 2.389, 6.721], [5.076, 2.18, 9.044], [2.234, 8.45, 13.233], [10.346, 6.828, 7.58], [1.585, 2.335, 8.279], [8.13, 5.674, 8.674], [0.06, 9.798, 11.233], [7.254, 1.209, 11.372], [5.767, 1.79, 11.66], [6.619, 6.899, 5.77], [0.713, 0.739, 10.831], [10.25, 1.433, 9.75], [8.437, 5.429, 11.374], [3.594, 10.123, 8.193], [2.75, 7.057, 5.933], [6.449, 4.111, 9.873], [6.356, 6.529, 10.698], [6.987, 10.131, 11.685], [6.418, 1.572, 5.193], [9.166, 7.465, 5.338], [8.316, 1.778, 12.452], [3.431, 10.082, 6.587], [10.021, 4.987, 5.828], [7.791, 7.989, 6.053], [2.642, 0.963, 6.223], [6.151, 4.342, 5.219], [6.517, 0.387, 7.537], [2.13, 7.695, 11.728], [0.549, 7.231, 11.589], [3.274, 9.874, 9.802], [4.725, 2.633, 12.54], [9.66, 3.036, 7.748], [7.371, 5.407, 10.1], [9.029, 7.041, 8.5], [10.364, 6.546, 5.968], [6.956, 3.012, 5.762], [6.589, 1.735, 8.423], [8.534, 3.008, 5.366], [9.867, 3.431, 6.174], [0.854, 1.744, 12.05], [5.478, 9.664, 12.054], [7.341, 9.453, 5.5], [5.963, 7.335, 22.801], [8.356, 9.084, 20.794], [3.156, 0.334, 22.748], [7.344, 6.816, 12.625], [5.634, 2.085, 20.99], [9.773, 0.331, 21.279], [5.963, 0.335, 22.801], [3.106, 9.086, 20.791], [0.614, 0.573, 15.945], [2.227, 1.568, 15.316], [9.894, 3.48, 19.125], [0.874, 1.811, 18.863], [9.862, 5.004, 14.92], [7.107, 9.084, 22.378], [9.146, 5.592, 16.758], [8.381, 1.752, 18.569], [4.521, 7.335, 21.274], [0.629, 4.522, 13.164], [8.128, 8.638, 18.727], [10.055, 1.714, 17.247], [6.389, 8.239, 15.255], [5.634, 5.584, 20.989], [3.105, 2.086, 20.792], [0.714, 0.332, 22.804], [3.105, 5.588, 20.792], [3.058, 4.099, 14.43], [8.404, 3.836, 22.753], [7.674, 6.904, 16.208], [1.859, 5.582, 22.379], [5.963, 3.836, 22.803], [0.384, 9.083, 20.991], [4.758, 10.153, 16.246], [7.108, 5.584, 22.379], [1.859, 2.082, 22.379], [2.485, 2.763, 18.23], [7.108, 2.084, 22.379], [0.713, 3.833, 22.807], [3.154, 3.835, 22.747], [10.261, 1.584, 14.362], [9.585, 7.364, 19.174], [8.355, 2.086, 20.795], [5.012, 4.788, 14.85], [4.713, 4.166, 19.112], [3.155, 7.335, 22.75], [9.771, 7.332, 21.279], [4.522, 3.836, 21.275], [4.415, 0.44, 18.97], [6.106, 5.518, 16.409], [6.775, 2.734, 18.127], [5.007, 5.95, 18.116], [0.383, 5.583, 20.992], [5.972, 5.444, 13.234], [6.869, 7.124, 18.262], [4.022, 6.564, 14.442], [0.383, 2.083, 20.994], [4.868, 2.35, 18.305], [3.563, 5.385, 16.862], [5.422, 2.943, 13.959], [0.715, 7.332, 22.804], [1.86, 9.081, 22.378], [9.771, 3.832, 21.28], [1.747, 0.132, 17.737], [8.404, 7.335, 22.754], [8.405, 0.333, 22.752], [7.43, 0.044, 18.159], [3.553, 9.563, 17.77], [4.523, 0.336, 21.276], [1.501, 2.664, 13.619], [5.634, 9.086, 20.988], [9.871, 0.411, 19.293], [8.355, 5.587, 20.794], [0.754, 3.831, 15.748], [7.072, 10.06, 16.128], [4.312, 1.298, 14.877], [4.172, 7.743, 18.502], [0.324, 4.086, 9.905], [4.553, 8.492, 14.602], [4.831, 10.254, 13.456], [10.428, 5.098, 11.406], [4.48, 2.747, 16.399], [4.741, 5.946, 11.72], [8.371, 6.365, 14.347], [2.734, 8.605, 15.796], [0.933, 6.707, 14.796], [2.568, 3.718, 16.477], [2.273, 5.728, 13.726], [0.367, 9.336, 15.057], [3.333, 1.946, 12.924], [8.509, 8.637, 16.764], [9.372, 5.454, 18.718]]}, "structure_after_r2SCAN": {"cell_angstrom": [10.5, 10.5, 28.0], "elements": "Si Si O O Si O Si O O O O O Si O O O Si O O O O Si O O Si O O O O O Si O O O O O O Si O O Si O O O Si O O O O O O Si O Si O O O Si O Si Si O Si Si Si Si Si O Si O Si O O O O Hf O Hf O O Hf O O Hf Hf Hf O Hf Hf O Hf O O O O O O O O Hf Hf O O O Hf Hf O Hf O O O O O Hf O O Hf Hf O O O Hf O O O O O Hf O O O Hf Hf O O O O Hf Hf Hf O O O O Mg Mg O O Zr O Mg O Mg O O O Zr Mg O O O Mg", "tags": "111011001010100101001111001110011000111011100111001000000111101000000110222122221111121121111222212122212212221121122211112111211122212211212121111111111111111111", "positions_angstrom": [[9.847, 8.296, 11.289], [8.722, 1.643, 14.0], [9.359, 7.809, 9.846], [8.092, 8.083, 7.661], [0.176, 2.766, 8.975], [8.729, 8.145, 12.387], [3.524, 4.917, 7.686], [3.116, 3.634, 6.742], [2.626, 8.365, 10.332], [4.098, 6.416, 5.194], [4.402, 3.727, 11.397], [0.769, 2.7, 5.765], [1.523, 7.957, 14.695], [2.774, 8.664, 6.164], [2.64, 6.227, 7.327], [7.509, 1.418, 9.737], [5.498, 5.743, 5.826], [8.736, 3.227, 14.36], [1.29, 6.825, 5.238], [4.812, 10.078, 5.758], [4.522, 9.973, 10.703], [4.905, 3.567, 9.821], [7.837, 0.716, 14.947], [2.093, 0.366, 10.145], [6.309, 0.128, 5.952], [5.06, 5.32, 7.333], [5.296, 7.973, 12.387], [2.87, 6.153, 11.794], [3.711, 4.516, 9.237], [6.863, 2.955, 7.396], [2.055, 2.389, 6.721], [5.082, 2.169, 9.034], [2.314, 8.285, 13.193], [10.346, 6.828, 7.58], [1.585, 2.335, 8.279], [8.13, 5.674, 8.674], [0.005, 9.752, 11.255], [7.272, 1.044, 11.307], [5.838, 1.703, 11.63], [6.619, 6.899, 5.77], [0.631, 0.661, 10.751], [10.192, 1.354, 9.654], [8.455, 5.356, 11.373], [3.594, 10.123, 8.193], [2.75, 7.057, 5.933], [6.41, 4.156, 9.889], [6.44, 6.587, 10.691], [6.92, 9.968, 11.574], [6.418, 1.572, 5.193], [9.166, 7.465, 5.338], [8.391, 1.499, 12.375], [3.431, 10.082, 6.587], [10.021, 4.987, 5.828], [7.791, 7.989, 6.053], [2.642, 0.963, 6.223], [6.151, 4.342, 5.219], [6.517, 0.387, 7.537], [2.149, 7.569, 11.664], [0.55, 7.174, 11.59], [3.22, 9.822, 9.767], [4.745, 2.516, 12.449], [9.66, 3.036, 7.748], [7.404, 5.414, 10.119], [9.029, 7.041, 8.5], [10.364, 6.546, 5.968], [6.956, 3.012, 5.762], [6.589, 1.735, 8.423], [8.534, 3.008, 5.366], [9.867, 3.431, 6.174], [0.835, 1.716, 11.912], [5.402, 9.569, 11.989], [7.341, 9.453, 5.5], [5.869, 6.917, 22.571], [8.261, 8.666, 20.564], [3.061, -0.084, 22.519], [7.304, 6.809, 12.716], [5.54, 1.666, 20.76], [9.678, -0.088, 21.049], [5.868, -0.083, 22.571], [3.011, 8.667, 20.562], [0.737, 0.249, 15.775], [2.318, 1.261, 15.155], [9.76, 3.119, 18.95], [1.004, 1.287, 18.732], [9.959, 4.708, 14.807], [7.012, 8.666, 22.149], [9.217, 5.319, 16.612], [8.509, 1.484, 18.33], [4.427, 6.916, 21.044], [0.691, 4.329, 13.067], [8.14, 8.382, 18.505], [10.213, 1.35, 17.092], [6.539, 7.684, 14.666], [5.54, 5.166, 20.759], [3.011, 1.667, 20.562], [0.619, -0.087, 22.575], [3.011, 5.169, 20.562], [3.132, 3.851, 14.301], [8.309, 3.417, 22.523], [7.747, 6.585, 16.011], [1.764, 5.163, 22.149], [5.868, 3.417, 22.573], [0.289, 8.665, 20.761], [5.044, 9.331, 16.294], [7.014, 5.165, 22.15], [1.764, 1.664, 22.149], [2.223, 2.663, 18.164], [7.013, 1.665, 22.15], [0.619, 3.414, 22.577], [3.059, 3.416, 22.518], [10.346, 1.248, 14.236], [9.535, 7.02, 18.956], [8.26, 1.667, 20.565], [5.042, 4.657, 14.691], [4.736, 3.637, 18.908], [3.06, 6.916, 22.52], [9.676, 6.914, 21.05], [4.428, 3.417, 21.045], [4.443, -0.017, 18.82], [6.222, 5.195, 16.257], [6.965, 2.56, 17.842], [5.155, 5.492, 18.021], [0.288, 5.164, 20.763], [5.944, 5.317, 13.073], [6.888, 6.847, 18.07], [3.979, 6.36, 14.358], [0.288, 1.664, 20.764], [5.2, 1.844, 18.193], [3.766, 4.962, 16.699], [5.427, 2.783, 13.898], [0.62, 6.914, 22.574], [1.765, 8.663, 22.148], [9.676, 3.414, 21.05], [1.871, -0.219, 17.632], [8.31, 6.916, 22.524], [8.31, -0.085, 22.522], [7.331, -0.175, 18.004], [3.636, 9.023, 17.708], [4.428, -0.082, 21.046], [1.541, 2.468, 13.521], [5.539, 8.667, 20.759], [9.785, -0.055, 19.053], [8.26, 5.168, 20.564], [0.883, 3.49, 15.558], [7.108, 9.813, 16.001], [4.298, 1.172, 14.616], [4.202, 7.205, 18.524], [0.32, 4.016, 9.907], [4.58, 8.24, 14.482], [4.918, 10.109, 13.484], [10.393, 5.012, 11.392], [4.452, 2.097, 16.407], [4.768, 5.97, 11.57], [8.522, 6.051, 14.187], [2.753, 8.371, 15.735], [1.025, 6.437, 14.714], [2.678, 3.318, 16.381], [2.316, 5.469, 13.586], [0.36, 9.016, 14.949], [3.382, 1.74, 12.796], [8.442, 8.393, 16.528], [9.391, 5.093, 18.546]]}, "run_times": ["melt and quench of 2 cells with the learned potential PET-MAD, 64 runs (162 atoms): 2,016 to 4,498 s each on 4 vCPUs (AMD EPYC, Intel Xeon).", "r²SCAN relaxation, 128 runs (162 atoms): 100 to 1,011 s each on 16 vCPUs (AMD EPYC, Intel Xeon).", "HSE06 single point, 4 runs (162 atoms): 415 to 846 s each on 16 vCPUs (AMD EPYC, Intel Xeon)."]}